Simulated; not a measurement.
{"formula": "KCaBr3", "space_group": "Pnma", "property": "infrared spectrum", "method": {"name": "r²SCAN+rVV10, from the harmonic vibrations at Γ and the Born charges, with the response to a field in r²SCAN", "program": "dft", "known_error": "In our tests of r²SCAN on 200 measured infrared and Raman lines of 41 crystals, half of the frequencies were within 1.6% and nine in ten within 7%, soft ones worst, but no intensity was compared with a measurement."}, "notes": ["By symmetry, the optical modes are 7Ag + 5B1g + 7B2g + 5B3g, seen in Raman spectra alone; 9B1u + 7B2u + 9B3u, seen in infrared spectra alone; and 8Au, seen in neither.", "Only a few kinds of bond are examined in naming a mode's motion, so it may also stretch others.", "The lines are at their harmonic, transverse frequencies. Stability away from Γ wasn't calculated. Intensities are areas, averaged over directions and for a mole of the formula as it's written. A relative one has the largest as 100, and is null where symmetry forbids the line. Brackets give the direction of the field that is absorbed. Only the main shares of the kinetic energy are given.", "The remaining notes are on the crystal's structure and ground state.", "The gap of a halide in r²SCAN+rVV10 is typically 25 to 35% too narrow, by our tests."], "structure": {"cell": {"a": 8.004, "b": 10.889, "c": 7.442}, "sites": [["K", "4c", 0.086, 0.25, 0.4676], ["Ca", "4a", 0, 0, 0], ["Br", "4c", 0.4703, 0.25, 0.6145], ["Br", "8d", 0.1927, 0.5562, 0.6842]], "relaxed_in": "r²SCAN+rVV10", "starting_structure": "a calculated one from the Materials Cloud three-dimensional crystals database, as copied in the data set Massive Atomic Diversity"}, "values": {"infrared_active_lines": 25, "strongest_line_cm-1": 193, "its_intensity_km_per_mol": 171, "total_intensity_km_per_mol": 688, "highest_polar_longitudinal_frequency_cm-1": 248, "lines": [{"frequency_cm-1": 27, "symmetry": "Au", "relative_intensity": null, "raman_active": false, "kinetic_energy": "Br 80%"}, {"frequency_cm-1": 43, "symmetry": "B1u (∥ c)", "relative_intensity": 0, "raman_active": false, "kinetic_energy": "Br 84%"}, {"frequency_cm-1": 44, "symmetry": "B2u (∥ b)", "relative_intensity": 4, "raman_active": false, "kinetic_energy": "Br 82%"}, {"frequency_cm-1": 45, "symmetry": "Ag", "relative_intensity": null, "raman_active": true, "kinetic_energy": "Br 96%"}, {"frequency_cm-1": 46, "symmetry": "B1g", "relative_intensity": null, "raman_active": true, "kinetic_energy": "Br 95%"}, {"frequency_cm-1": 47, "symmetry": "B2g", "relative_intensity": null, "raman_active": true, "kinetic_energy": "Br 87%"}, {"frequency_cm-1": 52, "symmetry": "B3u (∥ a)", "relative_intensity": 2, "raman_active": false, "kinetic_energy": "Br 81%"}, {"frequency_cm-1": 56, "symmetry": "Au", "relative_intensity": null, "raman_active": false, "kinetic_energy": "Br 92%"}, {"frequency_cm-1": 57, "symmetry": "B1u (∥ c)", "relative_intensity": 2, "raman_active": false, "kinetic_energy": "Br 98%"}, {"frequency_cm-1": 58, "symmetry": "B3g", "relative_intensity": null, "raman_active": true, "kinetic_energy": "Br 92%"}, {"frequency_cm-1": 59, "symmetry": "Ag", "relative_intensity": null, "raman_active": true, "kinetic_energy": "Br 80%, K 20%"}, {"frequency_cm-1": 61, "symmetry": "Ag", "relative_intensity": null, "raman_active": true, "kinetic_energy": "Br 92%"}, {"frequency_cm-1": 61, "symmetry": "B3u (∥ a)", "relative_intensity": 1, "raman_active": false, "kinetic_energy": "Br 93%"}, {"frequency_cm-1": 61, "symmetry": "B2g", "relative_intensity": null, "raman_active": true, "kinetic_energy": "Br 87%"}, {"frequency_cm-1": 65, "symmetry": "B1g", "relative_intensity": null, "raman_active": true, "kinetic_energy": "Br 85%"}, {"frequency_cm-1": 66, "symmetry": "Au", "relative_intensity": null, "raman_active": false, "kinetic_energy": "Br 67%, Ca 32%"}, {"frequency_cm-1": 67, "symmetry": "B3u (∥ a)", "relative_intensity": 0, "raman_active": false, "kinetic_energy": "Br 87%"}, {"frequency_cm-1": 69, "symmetry": "B2u (∥ b)", "relative_intensity": 2, "raman_active": false, "kinetic_energy": "Br 59%, Ca 22%, K 19%"}, {"frequency_cm-1": 72, "symmetry": "B3g", "relative_intensity": null, "raman_active": true, "kinetic_energy": "Br 54%, K 46%"}, {"frequency_cm-1": 73, "symmetry": "Au", "relative_intensity": null, "raman_active": false, "kinetic_energy": "Br 50%, K 32%, Ca 18%"}, {"frequency_cm-1": 74, "symmetry": "B2g", "relative_intensity": null, "raman_active": true, "kinetic_energy": "Br 81%, K 19%"}, {"frequency_cm-1": 76, "symmetry": "B1u (∥ c)", "relative_intensity": 1, "raman_active": false, "kinetic_energy": "Br 70%, K 23%"}, {"frequency_cm-1": 79, "symmetry": "B3u (∥ a)", "relative_intensity": 2, "raman_active": false, "kinetic_energy": "Br 67%, Ca 20%"}, {"frequency_cm-1": 80, "symmetry": "B2u (∥ b)", "relative_intensity": 5, "raman_active": false, "kinetic_energy": "Br 76%, Ca 23%"}, {"frequency_cm-1": 82, "symmetry": "Ag", "relative_intensity": null, "raman_active": true, "kinetic_energy": "Br 76%, K 24%"}, {"frequency_cm-1": 85, "symmetry": "B1u (∥ c)", "relative_intensity": 6, "raman_active": false, "kinetic_energy": "Br 79%, Ca 18%"}, {"frequency_cm-1": 93, "symmetry": "B2g", "relative_intensity": null, "raman_active": true, "kinetic_energy": "Br 98%"}, {"frequency_cm-1": 98, "symmetry": "Au", "relative_intensity": null, "raman_active": false, "kinetic_energy": "K 53%, Br 40%"}, {"frequency_cm-1": 100, "symmetry": "B2u (∥ b)", "relative_intensity": 28, "raman_active": false, "kinetic_energy": "K 62%, Br 37%"}, {"frequency_cm-1": 105, "symmetry": "B3g", "relative_intensity": null, "raman_active": true, "kinetic_energy": "Br 55%, K 45%"}, {"frequency_cm-1": 108, "symmetry": "B1g", "relative_intensity": null, "raman_active": true, "kinetic_energy": "K 62%, Br 38%"}, {"frequency_cm-1": 110, "symmetry": "B1u (∥ c)", "relative_intensity": 18, "raman_active": false, "kinetic_energy": "K 66%, Br 33%"}, {"frequency_cm-1": 111, "symmetry": "B2g", "relative_intensity": null, "raman_active": true, "kinetic_energy": "K 76%, Br 24%"}, {"frequency_cm-1": 111, "symmetry": "Ag", "relative_intensity": null, "raman_active": true, "kinetic_energy": "K 62%, Br 38%"}, {"frequency_cm-1": 112, "symmetry": "B3u (∥ a)", "relative_intensity": 4, "raman_active": false, "kinetic_energy": "K 65%, Br 34%"}, {"frequency_cm-1": 122, "symmetry": "Ag", "relative_intensity": null, "raman_active": true, "kinetic_energy": "Br 82%, K 18%"}, {"frequency_cm-1": 124, "symmetry": "B1g", "relative_intensity": null, "raman_active": true, "kinetic_energy": "Br 94%", "motion": "stretches Ca–Br"}, {"frequency_cm-1": 125, "symmetry": "B3g", "relative_intensity": null, "raman_active": true, "kinetic_energy": "Br 100%", "motion": "stretches Ca–Br"}, {"frequency_cm-1": 130, "symmetry": "B3u (∥ a)", "relative_intensity": 28, "raman_active": false, "kinetic_energy": "K 78%, Br 20%"}, {"frequency_cm-1": 131, "symmetry": "Ag", "relative_intensity": null, "raman_active": true, "kinetic_energy": "K 63%, Br 37%"}, {"frequency_cm-1": 131, "symmetry": "B1u (∥ c)", "relative_intensity": 10, "raman_active": false, "kinetic_energy": "K 76%, Br 20%"}, {"frequency_cm-1": 133, "symmetry": "B2g", "relative_intensity": null, "raman_active": true, "kinetic_energy": "K 76%, Br 24%"}, {"frequency_cm-1": 151, "symmetry": "B2g", "relative_intensity": null, "raman_active": true, "kinetic_energy": "Br 99%", "motion": "stretches Ca–Br"}, {"frequency_cm-1": 153, "symmetry": "B1g", "relative_intensity": null, "raman_active": true, "kinetic_energy": "Br 88%", "motion": "stretches Ca–Br"}, {"frequency_cm-1": 157, "symmetry": "B3g", "relative_intensity": null, "raman_active": true, "kinetic_energy": "Br 100%", "motion": "stretches Ca–Br"}, {"frequency_cm-1": 191, "symmetry": "Au", "relative_intensity": null, "raman_active": false, "kinetic_energy": "Ca 66%, Br 34%", "motion": "stretches Ca–Br"}, {"frequency_cm-1": 192, "symmetry": "B1u (∥ c)", "relative_intensity": 70, "raman_active": false, "kinetic_energy": "Ca 66%, Br 34%", "motion": "stretches Ca–Br"}, {"frequency_cm-1": 193, "symmetry": "B2u (∥ b)", "relative_intensity": 9, "raman_active": false, "kinetic_energy": "Ca 66%, Br 34%", "motion": "stretches Ca–Br"}, {"frequency_cm-1": 193, "symmetry": "B3u (∥ a)", "relative_intensity": 100, "raman_active": false, "kinetic_energy": "Ca 65%, Br 35%", "motion": "stretches Ca–Br"}, {"frequency_cm-1": 200, "symmetry": "B2u (∥ b)", "relative_intensity": 18, "raman_active": false, "kinetic_energy": "Ca 83%, Br 17%", "motion": "stretches Ca–Br"}, {"frequency_cm-1": 200, "symmetry": "Au", "relative_intensity": null, "raman_active": false, "kinetic_energy": "Ca 71%, Br 28%", "motion": "stretches Ca–Br"}, {"frequency_cm-1": 204, "symmetry": "B1u (∥ c)", "relative_intensity": 20, "raman_active": false, "kinetic_energy": "Ca 95%", "motion": "stretches Ca–Br"}, {"frequency_cm-1": 204, "symmetry": "B2u (∥ b)", "relative_intensity": 70, "raman_active": false, "kinetic_energy": "Ca 79%, Br 21%", "motion": "stretches Ca–Br"}, {"frequency_cm-1": 208, "symmetry": "Au", "relative_intensity": null, "raman_active": false, "kinetic_energy": "Ca 91%", "motion": "stretches Ca–Br"}, {"frequency_cm-1": 209, "symmetry": "B3u (∥ a)", "relative_intensity": 2, "raman_active": false, "kinetic_energy": "Ca 92%", "motion": "stretches Ca–Br"}, {"frequency_cm-1": 220, "symmetry": "B1u (∥ c)", "relative_intensity": 0, "raman_active": false, "kinetic_energy": "Ca 93%", "motion": "stretches Ca–Br"}, {"frequency_cm-1": 223, "symmetry": "B3u (∥ a)", "relative_intensity": 0, "raman_active": false, "kinetic_energy": "Ca 94%", "motion": "stretches Ca–Br"}]}, "ground_state": {"method": "r²SCAN+rVV10", "program": "dft", "energy_above_hull_meV_per_atom": 9, "magnetic_order": "none"}, "notes_on_the_results": {"notes": ["The Born charges, as means over directions and each element's atoms, are 1.18 for K, 2.37 for Ca and −1.18 for Br. A line's dipole needn't follow from the mean Born charges, since their principal values run from −1.78 to −0.78 for Br.", "The remaining notes are on the crystal's structure and ground state.", "The crystal lies 9 meV per atom above another structure of this formula, one from the Materials Project in space group Cmcm."]}, "run_times": {"this_property": ["r²SCAN+rVV10 finite-difference Γ-point phonons with their ground state (20 atoms, 3×3×3 k-mesh): 1.7 min on 16 vCPUs (Intel Xeon).", "r²SCAN DFPT permittivity and Born charges with their ground state (20 atoms, 3×3×3 k-mesh, further k-points of its own for the field's response): 17 s on 16 vCPUs (AMD EPYC).", "Together these used 31 vCPU-minutes."]}}